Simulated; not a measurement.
{"formula": "SrLaGa3O7", "space_group": "Cmm2", "property": "Pockels effect", "method": {"name": "r²SCAN perturbation theory for χ⁽²⁾, the Raman tensors, the Born charges and the vibrations at Γ, in a clamped cell at 0 K and at low optical frequency", "program": "The DFT code, with our own scripts for combining those by Veithen, Gonze and Ghosez's formula", "known_error": "In our tests on ten bulk crystals with gaps over 1.5 eV in r²SCAN, a main entry was typically 16% from the measured one and 0.6 to 1.3 times it, but three or four times off against films of AlN and GaN, and other entries were rougher."}, "notes": ["r is in Voigt's notation, with x, y and z along a, b and c. Symmetry gives the entries that aren't listed, and all change sign in the inverted crystal.", "Each largest value is over all polarisations of the light and directions of the field. The field's sense, which isn't given, is the one that makes r positive, and its parts' signs follow that.", "A field E changes the refractive index n by −n³rE/2.", "The remaining notes are on the crystal's structure and ground state.", "The gap in r²SCAN is typically 20 to 30% too narrow, by our tests."], "values": {"largest_r_pm_per_V": 0.88, "largest_n3r_pm_per_V": 5.69, "largest_n3r_over_the_permittivity_along_the_field_pm_per_V": 0.44, "of_the_largest_r": {"light_polarised": "at θ = 44° from z and φ = 0° from x", "field": "at θ = 68° from z and φ = 180° from x", "electrons_part_pm_per_V": -0.01, "ions_part_pm_per_V": 0.9, "clamped_permittivity_along_the_field": 13.7, "vibrations_that_give_most": [{"frequency_cm-1": 237, "part_pm_per_V": 1.06, "kinetic_energy": "85% on O and 14% on Ga"}, {"frequency_cm-1": 287, "part_pm_per_V": -0.97, "kinetic_energy": "82% on O and 16% on Ga"}, {"frequency_cm-1": 105, "part_pm_per_V": 0.57, "kinetic_energy": "56% on Sr, 24% on Ga and 15% on O"}]}, "of_the_largest_n3r_over_the_permittivity": {"light_polarised": "at θ = 42° from z and φ = 0° from x", "field": "at θ = 43° from z and φ = 180° from x", "refractive_index": 1.861, "r_pm_per_V": 0.8, "electrons_part_pm_per_V": 0.0, "ions_part_pm_per_V": 0.81, "clamped_permittivity_along_the_field": 11.6, "vibrations_that_give_most": [{"frequency_cm-1": 237, "part_pm_per_V": 0.78, "kinetic_energy": "85% on O and 14% on Ga"}, {"frequency_cm-1": 287, "part_pm_per_V": -0.72, "kinetic_energy": "82% on O and 16% on Ga"}]}, "r_pm_per_V": {"r51": -0.82, "r42": 0.41, "r33": 0.4, "r13": 0.26, "r23": 0.05}, "electrons_parts_pm_per_V": {"r51": 0.02, "r42": -0.06, "r33": 0.01, "r13": 0.02, "r23": -0.07}, "ions_parts_pm_per_V": {"r51": -0.84, "r42": 0.47, "r33": 0.4, "r13": 0.24, "r23": 0.12}, "refractive_indices_for_light_polarised": {"along a": 1.864, "along b": 1.823, "along c": 1.858}}, "measured": ["Measured on SrLaGa3O7 (melilite, P-421m): refractive index 1.82 (single crystal, at 633 nm, Pr-doped)."], "structure": {"cell": {"a": 11.395, "b": 11.372, "c": 5.336}, "sites": [["Sr", "4e", 0, 0.1616, 0], ["La", "4d", 0.3364, 0, 0.0173], ["Ga", "4c", 0.25, 0.25, 0.51], ["Ga", "4d", 0.144, 0, 0.4751], ["Ga", "4e", 0, 0.3565, 0.5426], ["O", "2a", 0, 0, 0.3273], ["O", "2b", 0, 0.5, 0.7067], ["O", "4d", 0.1485, 0, 0.8119], ["O", "4e", 0, 0.3683, 0.205], ["O", "8f", 0.1264, 0.2918, 0.7114], ["O", "8f", 0.2158, 0.1241, 0.305]], "relaxed_in": "r²SCAN", "starting_structure": "a calculated one from the Alexandria database"}, "ground_state": {"method": "r²SCAN", "program": "dft", "energy_above_hull_meV_per_atom": 0, "magnetic_order": "none"}, "notes_on_the_results": {"notes": ["The electrons' response keeps r²SCAN's own gap, which is about 4.0 eV on its k-mesh, though a mesh can miss the band edges. The cell is clamped, as above its acoustic resonances, so the part that a piezoelectric strain adds is left out.", "The product n³r is largest for about the same light and field as r."]}, "run_times": {"this_property": ["r²SCAN DFPT Raman tensors and χ⁽²⁾ with their ground state (24 atoms, 12 k-points, 36-point k-mesh for the density and further k-points of its own for the field's response): 1.7 min on 16 vCPUs (AMD EPYC).", "r²SCAN DFPT Γ-point phonons, permittivity and Born charges with their ground state (24 atoms, 24 k-points, further k-points of its own for the field's response): 74 s on 16 vCPUs (AMD EPYC).", "Together these used 47 vCPU-minutes."]}}